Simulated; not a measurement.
{"formula": "Ca4AsPO", "space_group": "I4mm", "property": "point defect", "of": {"defect": "Co on Ca's site", "site": ["Ca", "4b", 0, 0.5, 0.1679]}, "method": {"name": "HSE06 supercell at one k-point, with the atoms held where r²SCAN left them after a search in PBEsol, and corrected for its size", "program": "VASP 6.6.1, with our DFT code for the band gap and the permittivities, and pydefect 0.10.1 for the correction", "known_error": "Twelve levels of V to Ni in five semiconductors, none an oxide or halide, lay 0.2 eV too near the valence band on average and up to 0.75."}, "notes": ["Where Co has a partly filled d or f shell, its levels are less sure, since its structures and spins come from semilocal functionals, and a hybrid too can misplace such a shell.", "Only the nearest neighbours are listed, so longer bonds may be left out.", "The remaining notes are on the crystal's structure and ground state.", "The gap in r²SCAN is typically 20 to 30% too narrow, by our tests."], "structure": {"cell": {"a": 4.508, "c": 15.245}, "sites": [["Ca", "2a", 0, 0, 0], ["Ca", "2a", 0, 0, 0.3455], ["Ca", "4b", 0, 0.5, 0.1679], ["As", "2a", 0, 0, 0.8071], ["P", "2a", 0, 0, 0.5342], ["O", "2a", 0, 0, 0.164]], "relaxed_in": "r²SCAN", "starting_structure": "a calculated one from the Alexandria database"}, "values": {"host_band_gap_eV": 2.03, "stable_charges": [0, -1], "transition_levels": [{"charges": "0/-1", "above_valence_band_eV": 1.18, "below_conduction_band_eV": 0.85}]}, "ground_state": {"method": "r²SCAN", "program": "our DFT code", "energy_above_hull_meV_per_atom": 1, "magnetic_order": "none"}, "notes_on_the_results": {"notes": ["Charges from +3 to −3 were calculated, in a supercell of 49 atoms whose images lie 10.1 Å apart. There, at one mean-value k-point, away from Γ, VASP relaxed 42 defect structures with PBEsol, and then, with r²SCAN, the best at each charge that the defect held. A relaxation stops, often at its first step in the second functional, once it is predicted to gain under 4 meV more in the first or 8 meV in the second, and that gain is counted. One that runs out of steps may have up to 50 meV left. The size correction (after Kumagai and Oba) uses a static permittivity of 21 to 24 by axis. Of three sites it is on the one that is lowest at a charge of +1, by 0.62 and 1.04 eV in PBEsol. Its other charges were started only there, and on another site its levels may differ.", "VASP then ran HSE06 on six of the defect's structures and on the perfect cell, with the atoms held. Those are the states that were stable in r²SCAN or might become so, with any other spin that lay lowest in PBEsol but that neither of the two could hold, and the hybrid hasn't tested any other charge. The valence-band top is the perfect cell's highest level, moved by r²SCAN's step from its k-point to the true top, and the gap of 2.0 eV is HSE06's by our DFT code.", "As the Fermi level rises through the gap, the defect's charge goes from 0 to −1. (0/−1) lies 1.18 eV above the valence-band top and 0.85 eV below the conduction-band bottom. No positive state was found to be stable in the gap.", "Counting from the valence-band top, the study from r²SCAN's energies, in the same gap, has (0/−1) at 0.98 eV.", "At a charge of 0, with three unpaired electrons and 93% of the atoms' spin on one Co, it has 2 O at 2.11 Å and 2 P at 2.56 to 2.59 Å, where Ca had 2 O at 2.26 Å, 2 P at 3.04 Å and 2 As at 3.10 Å (of which 2 As are now 3.60 Å away), and lies 0.6 Å off the site. At a charge of −1, with two unpaired electrons and 97% of the atoms' spin on one Co, it has 2 O at 2.21 Å and 2 P at 2.67 Å, where Ca had 2 O at 2.26 Å, 2 P at 3.04 Å and 2 As at 3.10 Å (of which 2 As are now 3.61 Å away), and lies 0.6 Å off the site.", "In HSE06 some of the charge is in a band at a charge of +2 and +1, so those are left out."]}, "run_times": {"this_property": ["Our DFT code, r²SCAN single point (7 atoms, 75 k-points): 5 s on 4 vCPUs (Intel Xeon).", "Our DFT code, HSE06 single point with band energies (7 atoms, 75 k-points, bands at 1 k-point): 16 s on 16 vCPUs (AMD EPYC).", "Our DFT code, r²SCAN single point with band energies (7 atoms, 147 k-points, bands at 4 k-points): 6 s on 4 vCPUs (Intel Xeon).", "Our DFT code, r²SCAN DFPT Γ-point phonons, permittivity and Born charges with their ground state (7 atoms, 100 k-points, 600-point k-mesh for the density and further k-points of its own for the field's response): 45 s on 16 vCPUs (Intel Xeon).", "pydefect, finite-size charge corrections, 51 runs: 2 to 4 s each on 4 vCPUs, summing to 1.9 min.", "Its runs, timed or not, include those on the perfect crystal, and the semilocal search for the defect's structures."]}}